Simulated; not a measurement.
{"formula": "Hg3S2F2", "space_group": "I2_13", "property": "band gap", "method": {"name": "HSE06, without phonons or spin–orbit coupling, but for the values that name the coupling", "program": "dft", "known_error": "In our tests on 150 semiconductors to which it gave 1 to 4 eV, HSE06 missed the measured gap by 0.3 eV on average, and was up to about 1 eV too narrow in ionic ones."}, "notes": ["The change that spin–orbit coupling makes to the gap is from HSE06 made self-consistent with it."], "structure": {"cell": {"a": 8.183}, "sites": [["Hg", "12b", 0.3278, 0, 0.25], ["S", "8a", 0.2887, 0.2887, 0.2887], ["F", "8a", 0.033, 0.033, 0.033]], "relaxed_in": "r²SCAN", "starting_structure": "a measured one from the Crystallography Open Database"}, "values": {"band_gap_eV": 3.26, "gap_type": "indirect", "valence_top_at": "N", "conduction_bottom_at": "Γ", "least_direct_gap_eV": 3.39, "least_direct_gap_at": "Γ", "band_gap_with_spin_orbit_eV": 3.24, "least_direct_gap_with_spin_orbit_eV": 3.4}, "ground_state": {"method": "r²SCAN", "program": "dft", "energy_above_hull_meV_per_atom": 0, "band_gap_eV": 2.42, "band_gap_with_spin_orbit_eV": 2.39, "magnetic_order": "none"}, "run_times": {"this_property": ["HSE06 single point with band energies, 2 runs (14 atoms): 25 s (3×3×3 k-mesh, bands at 2 k-points) and 36 s (32 k-points, bands at 1 k-point) on 16 vCPUs (AMD EPYC).", "HSE06+SOC single point with band energies (14 atoms, 3×3×3 k-mesh, bands at 2 k-points): 2.4 min on 32 vCPUs (AMD EPYC).", "Together these used 94 vCPU-minutes."]}}